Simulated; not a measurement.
{"formula": "Sc2IrAg", "space_group": "Fm-3m", "property": "orbital make-up of the electronic states", "method": {"name": "r²SCAN, with Löwdin's projections of the states", "program": "our DFT code", "known_error": "In our tests on 61 crystals, our DFT code and VASP agreed within 0.05 eV on a centre and 1 point on a share nine times in ten, but another choice of orbitals often changes a share by 10 to 60% of itself, and typically moves a centre by 0.1 eV, or by 0.3 for an early metal's d and 0.7 for a metal's p."}, "notes": ["Our DFT code projects the states on free atoms' orbitals, made orthogonal by Löwdin's method, and our own script averages over energy, so counts and shares are approximate.", "A shell's centre is the mean energy of the middle 80% of its filled states, over all its element's atoms, and its marks are the means around their 10% and 90% points. Its count includes its share of the bonds, so a formally empty shell has one too.", "Energies are from the Fermi level, and states are counted down to −12 eV, or −17 for Sc 3d. A shell may have gaps between its marks, so its centre is a mean and needn't be a level. Weight in a distant band can pull a mark far out, and the centre too.", "Densities of states are of both spins, and are converged to about 5%, except beside narrow peaks and in dips. Those at the Fermi level are averaged over about 0.1 eV, so beside a steep edge they take in its tail.", "The rest of the states lies in shells that aren't named, such as most elements' outer s, or in no orbital, as between the atoms. Most metals' empty p shells aren't projected on, so their neighbours' counts and shares take in part of that weight.", "The d shell of Sc is wide enough to take in part of the neighbours' states, so its weight in the filled states and at the Fermi level can be too high.", "These states are calculated without spin–orbit coupling, which would split Ir 5d."], "structure": {"cell": {"a": 6.598}, "sites": [["Sc", "8c", 0.25, 0.25, 0.25], ["Ir", "4a", 0, 0, 0], ["Ag", "4b", 0.5, 0.5, 0.5]], "relaxed_in": "r²SCAN", "starting_structure": "a calculated one from the Materials Project"}, "values": {"filled_shells": {"Sc 3d": {"electrons_per_atom": 1.9, "centre_eV": -2.42, "lower_mark_eV": -5.3, "upper_mark_eV": -0.3}, "Ir 5d": {"electrons_per_atom": 8.1, "centre_eV": -2.83, "lower_mark_eV": -3.9, "upper_mark_eV": -2.0}, "Ag 4d": {"electrons_per_atom": 9.7, "centre_eV": -5.76, "lower_mark_eV": -6.1, "upper_mark_eV": -4.8}}, "states_at_the_fermi_level_per_eV_per_atom": 0.52, "mean_states_per_eV_per_atom_in_ranges_from_the_fermi_level": {"−1.5 to 0 eV": 0.4, "−0.3 to 0 eV": 0.51, "0 to 0.3 eV": 0.62, "0 to 1.5 eV": 0.81}, "shares_at_the_fermi_level_percent": {"Sc 3d": 54, "Ir 5d": 12, "Ag 4d": 4, "the rest": 30}, "states_at_the_fermi_level_per_eV_per_atom_of_its_element": {"Sc 3d": 0.56, "Ir 5d": 0.25, "Ag 4d": 0.076}}, "ground_state": {"method": "r²SCAN", "program": "our DFT code", "energy_above_hull_meV_per_atom": 14, "magnetic_order": "none"}, "notes_on_the_results": {"notes": ["Within 1.5 eV of the Fermi level the density of states, per eV and atom and averaged over about 0.1 eV, is highest (1.33) at the upper end of that range. Within 1.5 eV of the Fermi level it is lowest (0.11) at −1.20 eV."]}, "run_times": {"this_property": ["Our DFT code, r²SCAN single point with density of states (4 atoms, 9×9×9 k-mesh, 17×17×17 k-mesh for the density of states): 11 s on 4 vCPUs (AMD EPYC)."]}}